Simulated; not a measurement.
{"formula": "BiVO4", "space_group": "I4_1/amd", "property": "point defect", "of": {"defect": "F on O's site"}, "method": {"name": "HSE06 supercell at one k-point, with the atoms held where r²SCAN left them after a search in PBEsol, and corrected for its size", "program": "VASP 6.6.1, with our DFT code for the band gap and the permittivities, and pydefect 0.10.1 for the correction", "known_error": "Twenty donors' levels were 0.13 eV from measured ones on average, but the eight deeper than 0.1 eV were 0.3 off and the worst 1.2."}, "notes": ["Charges from +1 to −1 were calculated, in a supercell of 48 atoms whose images lie 9.7 Å apart. There, at one mean-value k-point, away from Γ, VASP relaxed nine defect structures with PBEsol, and then, with r²SCAN, the best at each charge that the defect held. A relaxation stops, often at its first step in the second functional, once it is predicted to gain under 4 meV more in the first or 8 meV in the second, and that gain is counted. One that runs out of steps may have up to 50 meV left. The size correction (after Kumagai and Oba) uses a static permittivity of 49 to 52 by axis.", "Only the nearest neighbours are listed, so longer bonds may be left out.", "In such a compound of Bi and V, HSE06's gap may be too wide as well as too narrow, and the levels' depths err with it.", "The remaining notes are on the crystal's structure and ground state.", "With spin–orbit coupling a gap in r²SCAN is usually too narrow, so it needn't be nearer the real one than the gap without."], "caution": "Some of these results are doubtful; see the notes after them.", "structure": {"origin_choice": 2, "cell": {"a": 7.303, "c": 6.441}, "sites": [["Bi", "4a", 0, 0.75, 0.125], ["V", "4b", 0, 0.25, 0.375], ["O", "16h", 0, 0.0689, 0.2059]], "relaxed_in": "r²SCAN", "starting_structure": "a measured one from the Crystallography Open Database"}, "values": {"host_band_gap_eV": 3.74, "stable_charges": [1, 0], "further_charges_may_be_stable": true, "transition_levels": [{"charges": "+1/0", "above_valence_band_eV": 2.47, "below_conduction_band_eV": 1.27}]}, "ground_state": {"method": "r²SCAN", "program": "our DFT code", "energy_above_hull_meV_per_atom": 0, "magnetic_order": "none"}, "notes_on_the_results": {"notes": ["VASP then ran HSE06 on two of the defect's structures and on the perfect cell, with the atoms held. Those are the states that were stable in r²SCAN or might become so, and the hybrid hasn't tested any other charge. The valence-band top is the perfect cell's highest level, moved by r²SCAN's step from its k-point to the true top, and the gap of 3.7 eV is HSE06's by our DFT code. These values leave out spin–orbit coupling, which narrows the ground state's gap by 0.20 eV.", "As the Fermi level rises through the gap, the defect's charge goes from +1 to 0. (+1/0) lies 2.47 eV above the valence-band top and 1.27 eV below the conduction-band bottom. No negative state was found to be stable in the gap.", "Counting from the valence-band top, the study from r²SCAN's energies, in the same gap, has (+1/0) at 2.76 eV.", "At a charge of +1, it has 1 V at 1.81 Å, where O had 1 V at 1.71 Å. At a charge of 0, with one unpaired electron and 84% of the atoms' spin on one V, it has 1 V at 1.89 Å, where O had 1 V at 1.71 Å.", "At a charge of −1 the extra electrons spread widely from each of the search's usual starting structures that settled in PBEsol, whose conduction band lies too low. So three distorted starting structures were relaxed again at a k-point where that band lies 0.14 eV higher. None gave a settled structure with those electrons localised in the gap. A DX centre isn't ruled out.", "Another form of this crystal is 1 meV per atom lower, so this one may be unstable to a distortion that this supercell can't hold.", "The remaining notes are on the crystal's structure and ground state.", "Without spin–orbit coupling, a wide gap in r²SCAN of an oxide of Bi is typically within about 10% of the measured edge of absorption."]}, "run_times": {"this_property": ["Our DFT code, r²SCAN single point (12 atoms, 4×4×4 k-mesh): 8 s on 4 vCPUs (AMD EPYC).", "Our DFT code, HSE06 single point with band energies (12 atoms, 4×4×4 k-mesh, bands at 3 k-points): 38 s on 16 vCPUs (AMD EPYC).", "Our DFT code, r²SCAN single point with band energies (12 atoms, 5×5×5 k-mesh, bands at 4 k-points): 7 s on 4 vCPUs (AMD EPYC).", "Our DFT code, r²SCAN DFPT Γ-point phonons, permittivity and Born charges with their ground state (12 atoms, 5×5×5 k-mesh, further k-points of its own for the field's response): 34 s on 16 vCPUs (AMD EPYC).", "pydefect, finite-size charge corrections, 10 runs: 2 to 4 s each on 4 vCPUs, summing to 27 s.", "Its runs, timed or not, include those on the perfect crystal, and the semilocal search for the defect's structures."]}}